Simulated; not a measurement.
{"formula": "TlOs(SO4)2", "space_group": "C2/m", "property": "band gap", "method": {"name": "HSE06, without phonons or spin–orbit coupling", "program": "dft", "known_error": "In our one test on a magnet of a 4d or 5d metal HSE06's gap was about 2 eV wider than the measured one, and in 44 magnetic insulators of 3d metals it missed by 0.7 eV on average."}, "notes": ["Whether the gap is direct is judged in the zone of the magnetic cell, which is twice as large as the crystal's primitive cell and folds its bands.", "Spin–orbit coupling, which is left out, may narrow this gap.", "In our tests on 202 insulators with thallium, it took 0.15 eV off the gap in the median, and up to 1.0.", "An atomic sphere holds only a third to three quarters of a 4d or 5d ion's spin.", "The remaining notes are on the crystal's structure and ground state.", "The magnetic orders were compared without spin–orbit coupling, which is strong on Os, and can change which is lowest.", "r²SCAN can choose the wrong magnetic order, or give one to a crystal that really has none."], "structure": {"cell": {"a": 8.133, "b": 5.194, "c": 8.259, "beta": 95.51}, "sites": [["Tl", "2a", 0, 0, 0], ["Os", "2c", 0, 0, 0.5], ["S", "4i", 0.3796, 0, 0.6914], ["O", "4i", 0.255, 0, 0.5504], ["O", "4i", 0.3187, 0, 0.8503], ["O", "8j", 0.0092, 0.2683, 0.3204]], "relaxed_in": "r²SCAN", "starting_structure": "a calculated one from the Alexandria database"}, "values": {"band_gap_eV": 2.24, "gap_type": "direct", "least_direct_gap_eV": 2.24, "band_gap_with_spin_orbit_eV": null, "sizes_of_the_largest_moments_within_atomic_spheres_μB": {"Os": 0.55}}, "ground_state": {"method": "r²SCAN", "program": "dft", "energy_above_hull_meV_per_atom": 39, "band_gap_eV": 0.84, "band_gap_with_spin_orbit_eV": 0.81, "magnetic_order": "antiferromagnetic"}, "notes_on_the_results": {"notes": ["HSE06 with spin–orbit coupling isn't set up here for magnets. The change that the coupling makes in r²SCAN would leave a gap of 2.21 eV, but what it does to this partly filled shell there needn't hold in HSE06."]}, "run_times": {"this_property": ["HSE06 single point (24 atoms, 32 k-points, spin-polarised): 64 s on 16 vCPUs (Intel Xeon)."]}}